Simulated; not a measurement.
{"material": "amorphous Zr₀.₈Si₀.₂O₁.₇₁N₀.₁₉ on 4H-SiC", "family": "amorphous insulators on GaN and silicon carbide", "design": {"channel": "4H-SiC", "host": "Zr", "guest": "Si", "share": 0.2, "nitrogen": 0.1}, "what": "one periodic stack of amorphous Zr₀.₈Si₀.₂O₁.₇₁N₀.₁₉ and 4H-SiC(0001), with two interfaces", "formula": "Zr28C120H24N8O70Si127", "method": "Quenched from the melt with the learned potential PET-MAD, and partly relaxed in r²SCAN with the channel's inner planes held. The barriers use this stack's line-up, HSE06 edges for the channel, and dielectric-dependent PBE0 edges for the vibrating glass. The channel is two mirrored halves, whose backs are capped with hydrogen and face each other across a gap.", "check_against_measurements": {"summary": "Barriers for holes were compared with 18 photoemission values from three groups, mostly of simple oxides on GaN. A change of insulator within one group's values was 0.63 eV off, against 1.03 eV for predicting no change, but among the metal oxides alone it was hardly better than predicting no change. Barriers for electrons failed the same check (1.6 eV off, no better than no change), and oxynitrides, the interface's own dipole and the other properties are unchecked.", "properties": {"barrier for holes": {"bar": "missed, with an error in a change of 0.63 eV, where 0.5 was allowed and predicting no change gives 1.03", "least_change_taken_as_resolved": "0.65 eV"}}, "failed": {"barrier for electrons": "an error in a change of 1.63 eV, against a bar of 0.50 and 1.60 for predicting no change"}}, "known_limit": "Against 12 measured cases on GaN and SiC, ten of this method's conduction edges were within about 0.8 eV, as often high as low. MgO's was about 3 eV too low, and that of an oxide of Al and Ti 1.5 eV too high. So a change in the barrier for electrons between insulators was no better than predicting none.", "caveats": ["By our own rule, a cell is partly crystallised if its cations' strongest Bragg peak is over half a perfect crystal's. Glassy ones have 0.15 to 0.4 of it, and some lie between.", "The hybrid's gaps of these glasses can miss those of real films by about 2 eV either way. Silica's is 9.9 eV against a measured 8.9 (Afanas'ev and Stesmans, 2000), and MgO's barriers on GaN are 2.3 eV for holes and 0.1 for electrons, against a measured 1.2 and 2.8 (Supardan and colleagues, 2019)."], "quench_ps": 13.8, "partly_crystallised": false, "strongest_bragg_peak_of_the_cations": 0.237, "barriers_ev": {"electrons": 0.586, "holes": 1.463}, "r2scan_gap_at_one_k_point_ev": 2.434, "largest_force_left_ev_angstrom": 0.099, "structure_from_learned_potential": {"lattice_angstrom": [[9.228, 5.328, 0.0], [-9.228, 5.328, 0.0], [0.0, 0.0, 44.376]], "sites_fractional": [["Si", 0.9998, 0.5017, 0.6175], ["Si", 0.1558, 0.8298, 0.6165], ["Si", 0.001, 0.0045, 0.6169], ["Si", 0.1624, 0.3351, 0.6169], ["Si", 0.3319, 0.6823, 0.6191], ["Si", 0.3345, 0.1685, 0.6158], ["Si", 0.4956, 0.5062, 0.6209], ["Si", 0.67, 0.8384, 0.6181], ["Si", 0.5049, 0.0062, 0.6158], ["Si", 0.6673, 0.338, 0.6165], ["Si", 0.8295, 0.6704, 0.6169], ["Si", 0.8351, 0.1707, 0.6165], ["C", 0.163, 0.6682, 0.6026], ["C", 0.3318, 0.998, 0.6038], ["C", 0.1678, 0.1709, 0.6029], ["C", 0.3304, 0.5071, 0.606], ["C", 0.5038, 0.839, 0.6035], ["C", 0.5002, 0.3402, 0.6043], ["C", 0.6619, 0.6678, 0.6041], ["C", 0.8348, 0.0043, 0.6032], ["C", 0.6685, 0.1716, 0.6022], ["C", 0.8335, 0.5043, 0.6034], ["C", 0.9954, 0.8367, 0.6024], ["C", 0.9993, 0.336, 0.6023], ["Si", 0.166, 0.6665, 0.5607], ["Si", 0.3329, 0.999, 0.5607], ["Si", 0.1665, 0.1674, 0.5605], ["Si", 0.3331, 0.5016, 0.5619], ["Si", 0.5007, 0.8341, 0.5609], ["Si", 0.5003, 0.3356, 0.5612], ["Si", 0.6652, 0.6663, 0.5613], ["Si", 0.8335, 0.0005, 0.5607], ["Si", 0.6671, 0.1673, 0.5601], ["Si", 0.8335, 0.5008, 0.5608], ["Si", 0.9989, 0.8337, 0.5604], ["Si", 0.9999, 0.3338, 0.5603], ["C", 0.1667, 0.5, 0.5467], ["C", 0.3333, 0.8333, 0.5467], ["C", 0.1667, 1.0, 0.5467], ["C", 0.3333, 0.3333, 0.5467], ["C", 0.5, 0.6667, 0.5467], ["C", 0.5, 0.1667, 0.5467], ["C", 0.6667, 0.5, 0.5467], ["C", 0.8333, 0.8333, 0.5467], ["C", 0.6667, 1.0, 0.5467], ["C", 0.8333, 0.3333, 0.5467], ["C", 0.0, 0.6667, 0.5467], ["C", 0.0, 0.1667, 0.5467], ["Si", 0.1667, 0.5, 0.5041], ["Si", 0.3333, 0.8333, 0.5041], ["Si", 0.1667, 1.0, 0.5041], ["Si", 0.3333, 0.3333, 0.5041], ["Si", 0.5, 0.6667, 0.5041], ["Si", 0.5, 0.1667, 0.5041], ["Si", 0.6667, 0.5, 0.5041], ["Si", 0.8333, 0.8333, 0.5041], ["Si", 0.6667, 1.0, 0.5041], ["Si", 0.8333, 0.3333, 0.5041], ["Si", 0.0, 0.6667, 0.5041], ["Si", 0.0, 0.1667, 0.5041], ["C", 0.1667, 0.6667, 0.4899], ["C", 0.3333, 0.0, 0.4899], ["C", 0.1667, 0.1667, 0.4899], ["C", 0.3333, 0.5, 0.4899], ["C", 0.5, 0.8333, 0.4899], ["C", 0.5, 0.3333, 0.4899], ["C", 0.6667, 0.6667, 0.4899], ["C", 0.8333, 0.0, 0.4899], ["C", 0.6667, 0.1667, 0.4899], ["C", 0.8333, 0.5, 0.4899], ["C", 0.0, 0.8333, 0.4899], ["C", 0.0, 0.3333, 0.4899], ["Si", 0.1667, 0.6667, 0.4473], ["Si", 0.3333, 0.0, 0.4473], ["Si", 0.1667, 0.1667, 0.4473], ["Si", 0.3333, 0.5, 0.4473], ["Si", 0.5, 0.8333, 0.4473], ["Si", 0.5, 0.3333, 0.4473], ["Si", 0.6667, 0.6667, 0.4473], ["Si", 0.8333, 0.0, 0.4473], ["Si", 0.6667, 0.1667, 0.4473], ["Si", 0.8333, 0.5, 0.4473], ["Si", 0.0, 0.8333, 0.4473], ["Si", 0.0, 0.3333, 0.4473], ["C", 1.0, 0.5, 0.4333], ["C", 0.1667, 0.8333, 0.4333], ["C", 0.0, 0.0, 0.4333], ["C", 0.1667, 0.3333, 0.4333], ["C", 0.3333, 0.6667, 0.4333], ["C", 0.3333, 0.1667, 0.4333], ["C", 0.5, 0.5, 0.4333], ["C", 0.6667, 0.8333, 0.4333], ["C", 0.5, 1.0, 0.4333], ["C", 0.6667, 0.3333, 0.4333], ["C", 0.8333, 0.6667, 0.4333], ["C", 0.8333, 0.1667, 0.4333], ["Si", 1.0, 0.5, 0.3906], ["Si", 0.1667, 0.8333, 0.3906], ["Si", 0.0, 0.0, 0.3906], ["Si", 0.1667, 0.3333, 0.3906], ["Si", 0.3333, 0.6667, 0.3906], ["Si", 0.3333, 0.1667, 0.3906], ["Si", 0.5, 0.5, 0.3906], ["Si", 0.6667, 0.8333, 0.3906], ["Si", 0.5, 1.0, 0.3906], ["Si", 0.6667, 0.3333, 0.3906], ["Si", 0.8333, 0.6667, 0.3906], ["Si", 0.8333, 0.1667, 0.3906], ["C", 0.1667, 0.6667, 0.3764], ["C", 0.3333, 0.0, 0.3764], ["C", 0.1667, 0.1667, 0.3764], ["C", 0.3333, 0.5, 0.3764], ["C", 0.5, 0.8333, 0.3764], ["C", 0.5, 0.3333, 0.3764], ["C", 0.6667, 0.6667, 0.3764], ["C", 0.8333, 0.0, 0.3764], ["C", 0.6667, 0.1667, 0.3764], ["C", 0.8333, 0.5, 0.3764], ["C", 0.0, 0.8333, 0.3764], ["C", 0.0, 0.3333, 0.3764], ["H", 0.1667, 0.6667, 0.3523], ["H", 0.3333, 0.0, 0.3523], ["H", 0.1667, 0.1667, 0.3523], ["H", 0.3333, 0.5, 0.3523], ["H", 0.5, 0.8333, 0.3523], ["H", 0.5, 0.3333, 0.3523], ["H", 0.6667, 0.6667, 0.3523], ["H", 0.8333, 0.0, 0.3523], ["H", 0.6667, 0.1667, 0.3523], ["H", 0.8333, 0.5, 0.3523], ["H", 0.0, 0.8333, 0.3523], ["H", 0.0, 0.3333, 0.3523], ["Si", 0.0018, 0.5041, 0.9995], ["Si", 0.1637, 0.833, 0.9992], ["Si", 0.004, 0.0036, 0.9992], ["Si", 0.1657, 0.3349, 0.0004], ["Si", 0.3312, 0.6673, 0.9993], ["Si", 0.3374, 0.1711, 0.9996], ["Si", 0.4984, 0.5045, 0.0008], ["Si", 0.6669, 0.8392, 0.0005], ["Si", 0.5005, 0.0058, 0.9981], ["Si", 0.6714, 0.336, 0.9991], ["Si", 0.8295, 0.6718, 0.0002], ["Si", 0.8337, 0.1688, 0.9999], ["C", 0.1666, 0.669, 0.0138], ["C", 0.3321, 0.0016, 0.0129], ["C", 0.1696, 0.1694, 0.0138], ["C", 0.3311, 0.5018, 0.0145], ["C", 0.4976, 0.837, 0.013], ["C", 0.5035, 0.3369, 0.0132], ["C", 0.665, 0.6704, 0.015], ["C", 0.8371, 0.004, 0.0136], ["C", 0.667, 0.1685, 0.014], ["C", 0.8343, 0.5047, 0.0131], ["C", 0.9991, 0.8357, 0.014], ["C", 0.9998, 0.3363, 0.0141], ["Si", 0.1667, 0.667, 0.0565], ["Si", 0.3331, 0.0001, 0.0561], ["Si", 0.1672, 0.1669, 0.0566], ["Si", 0.3328, 0.5005, 0.0568], ["Si", 0.4993, 0.8342, 0.0561], ["Si", 0.5008, 0.3337, 0.0564], ["Si", 0.6665, 0.6673, 0.057], ["Si", 0.8343, 0.0008, 0.0564], ["Si", 0.6665, 0.1667, 0.0565], ["Si", 0.8334, 0.5007, 0.0563], ["Si", 0.9998, 0.8338, 0.0566], ["Si", 0.9999, 0.334, 0.0566], ["C", 0.1667, 0.5, 0.0708], ["C", 0.3333, 0.8333, 0.0708], ["C", 0.1667, 1.0, 0.0708], ["C", 0.3333, 0.3333, 0.0708], ["C", 0.5, 0.6667, 0.0708], ["C", 0.5, 0.1667, 0.0708], ["C", 0.6667, 0.5, 0.0708], ["C", 0.8333, 0.8333, 0.0708], ["C", 0.6667, 1.0, 0.0708], ["C", 0.8333, 0.3333, 0.0708], ["C", 0.0, 0.6667, 0.0708], ["C", 0.0, 0.1667, 0.0708], ["Si", 0.1667, 0.5, 0.1135], ["Si", 0.3333, 0.8333, 0.1135], ["Si", 0.1667, 1.0, 0.1135], ["Si", 0.3333, 0.3333, 0.1135], ["Si", 0.5, 0.6667, 0.1135], ["Si", 0.5, 0.1667, 0.1135], ["Si", 0.6667, 0.5, 0.1135], ["Si", 0.8333, 0.8333, 0.1135], ["Si", 0.6667, 1.0, 0.1135], ["Si", 0.8333, 0.3333, 0.1135], ["Si", 0.0, 0.6667, 0.1135], ["Si", 0.0, 0.1667, 0.1135], ["C", 0.1667, 0.6667, 0.1277], ["C", 0.3333, 0.0, 0.1277], ["C", 0.1667, 0.1667, 0.1277], ["C", 0.3333, 0.5, 0.1277], ["C", 0.5, 0.8333, 0.1277], ["C", 0.5, 0.3333, 0.1277], ["C", 0.6667, 0.6667, 0.1277], ["C", 0.8333, 0.0, 0.1277], ["C", 0.6667, 0.1667, 0.1277], ["C", 0.8333, 0.5, 0.1277], ["C", 0.0, 0.8333, 0.1277], ["C", 0.0, 0.3333, 0.1277], ["Si", 0.1667, 0.6667, 0.1702], ["Si", 0.3333, 0.0, 0.1702], ["Si", 0.1667, 0.1667, 0.1702], ["Si", 0.3333, 0.5, 0.1702], ["Si", 0.5, 0.8333, 0.1702], ["Si", 0.5, 0.3333, 0.1702], ["Si", 0.6667, 0.6667, 0.1702], ["Si", 0.8333, 0.0, 0.1702], ["Si", 0.6667, 0.1667, 0.1702], ["Si", 0.8333, 0.5, 0.1702], ["Si", 0.0, 0.8333, 0.1702], ["Si", 0.0, 0.3333, 0.1702], ["C", 1.0, 0.5, 0.1843], ["C", 0.1667, 0.8333, 0.1843], ["C", 0.0, 0.0, 0.1843], ["C", 0.1667, 0.3333, 0.1843], ["C", 0.3333, 0.6667, 0.1843], ["C", 0.3333, 0.1667, 0.1843], ["C", 0.5, 0.5, 0.1843], ["C", 0.6667, 0.8333, 0.1843], ["C", 0.5, 1.0, 0.1843], ["C", 0.6667, 0.3333, 0.1843], ["C", 0.8333, 0.6667, 0.1843], ["C", 0.8333, 0.1667, 0.1843], ["Si", 1.0, 0.5, 0.227], ["Si", 0.1667, 0.8333, 0.227], ["Si", 0.0, 0.0, 0.227], ["Si", 0.1667, 0.3333, 0.227], ["Si", 0.3333, 0.6667, 0.227], ["Si", 0.3333, 0.1667, 0.227], ["Si", 0.5, 0.5, 0.227], ["Si", 0.6667, 0.8333, 0.227], ["Si", 0.5, 1.0, 0.227], ["Si", 0.6667, 0.3333, 0.227], ["Si", 0.8333, 0.6667, 0.227], ["Si", 0.8333, 0.1667, 0.227], ["C", 0.1667, 0.6667, 0.2412], ["C", 0.3333, 0.0, 0.2412], ["C", 0.1667, 0.1667, 0.2412], ["C", 0.3333, 0.5, 0.2412], ["C", 0.5, 0.8333, 0.2412], ["C", 0.5, 0.3333, 0.2412], ["C", 0.6667, 0.6667, 0.2412], ["C", 0.8333, 0.0, 0.2412], ["C", 0.6667, 0.1667, 0.2412], ["C", 0.8333, 0.5, 0.2412], ["C", 0.0, 0.8333, 0.2412], ["C", 0.0, 0.3333, 0.2412], ["H", 0.1667, 0.6667, 0.2653], ["H", 0.3333, 0.0, 0.2653], ["H", 0.1667, 0.1667, 0.2653], ["H", 0.3333, 0.5, 0.2653], ["H", 0.5, 0.8333, 0.2653], ["H", 0.5, 0.3333, 0.2653], ["H", 0.6667, 0.6667, 0.2653], ["H", 0.8333, 0.0, 0.2653], ["H", 0.6667, 0.1667, 0.2653], ["H", 0.8333, 0.5, 0.2653], ["H", 0.0, 0.8333, 0.2653], ["H", 0.0, 0.3333, 0.2653], ["O", 0.619, 0.735, 0.7676], ["Zr", 0.7511, 0.2167, 0.8605], ["O", 0.8234, 0.8511, 0.9117], ["O", 0.6811, 0.1922, 0.7036], ["Zr", 0.9938, 0.805, 0.934], ["O", 0.2562, 0.3723, 0.9102], ["O", 0.4959, 0.5176, 0.9644], ["Zr", 0.2258, 0.8485, 0.8087], ["O", 0.6899, 0.8479, 0.6544], ["O", 0.8288, 0.672, 0.6537], ["O", 0.7219, 0.0038, 0.8807], ["O", 0.7648, 0.5541, 0.7802], ["Si", 0.2115, 0.5653, 0.788], ["O", 0.1436, 0.8183, 0.9625], ["Zr", 0.7698, 0.9514, 0.7777], ["N", 0.6382, 0.1938, 0.8223], ["O", 0.0968, 0.4431, 0.7631], ["Zr", 0.2685, 0.1782, 0.7992], ["O", 0.3426, 0.1046, 0.8481], ["N", 0.9996, 0.4881, 0.6564], ["O", 0.3874, 0.0508, 0.7886], ["O", 0.8337, 0.1761, 0.963], ["Zr", 0.078, 0.2344, 0.7493], ["Zr", 0.1898, 0.1865, 0.9357], ["O", 0.2412, 0.5121, 0.8591], ["O", 0.9838, 0.0257, 0.868], ["O", 0.9582, 0.6573, 0.9014], ["Zr", 0.8122, 0.3075, 0.7358], ["N", 0.0227, 0.3502, 0.7087], ["O", 0.8513, 0.4474, 0.849], ["O", 0.9033, 0.8788, 0.7618], ["Zr", 0.7555, 0.5229, 0.8824], ["N", 0.1387, 0.6221, 0.8141], ["O", 0.6344, 0.5251, 0.9138], ["O", 0.1477, 0.7191, 0.7047], ["Zr", 0.837, 0.9038, 0.6876], ["O", 0.4737, 0.6896, 0.9089], ["O", 0.383, 0.8757, 0.8434], ["O", 0.1092, 0.8027, 0.8514], ["O", 0.7073, 0.8964, 0.7196], ["Si", 0.5624, 0.1096, 0.7889], ["O", 0.1369, 0.8064, 0.7661], ["N", 0.557, 0.409, 0.8549], ["O", 0.3853, 0.2115, 0.9013], ["O", 0.8137, 0.9395, 0.8185], ["O", 0.2104, 0.135, 0.7537], ["Zr", 0.5306, 0.182, 0.9312], ["Si", 0.8657, 0.0022, 0.8947], ["O", 0.2283, 0.0019, 0.7013], ["Zr", 0.3212, 0.8869, 0.6805], ["O", 0.6836, 0.3298, 0.9617], ["Zr", 0.7467, 0.6651, 0.7475], ["Zr", 0.9352, 0.8684, 0.8369], ["O", 0.6064, 0.5674, 0.7129], ["O", 0.1316, 0.3156, 0.6545], ["O", 0.4838, 0.5119, 0.658], ["O", 0.0495, 0.4413, 0.9009], ["Zr", 0.0865, 0.5919, 0.8595], ["O", 0.9118, 0.7795, 0.7099], ["Zr", 0.4989, 0.7954, 0.737], ["Si", 0.4537, 0.5118, 0.6951], ["N", 0.7219, 0.2981, 0.9026], ["Zr", 0.423, 0.5161, 0.836], ["O", 0.1295, 0.814, 0.6528], ["Zr", 0.1984, 0.1589, 0.6835], ["Si", 0.4045, 0.26, 0.8657], ["O", 0.3492, 0.1836, 0.9614], ["Zr", 0.0973, 0.9227, 0.7399], ["Zr", 0.8832, 0.3347, 0.9345], ["O", 0.8647, 0.5034, 0.7197], ["O", 0.8206, 0.6864, 0.963], ["O", 0.6696, 0.3208, 0.6535], ["O", 0.1466, 0.9818, 0.9105], ["O", 0.4765, 0.0136, 0.898], ["O", 0.1167, 0.2297, 0.7931], ["O", 0.3159, 0.6534, 0.9624], ["O", 0.5406, 0.7183, 0.847], ["O", 0.0085, 0.013, 0.6541], ["Zr", 0.9506, 0.63, 0.6824], ["O", 0.5293, 0.0358, 0.6541], ["O", 0.9721, 0.1596, 0.9115], ["Zr", 0.1798, 0.565, 0.7224], ["O", 0.6658, 0.8427, 0.9643], ["O", 0.5015, 0.0296, 0.9614], ["O", 0.4411, 0.9181, 0.7153], ["O", 0.331, 0.3441, 0.7037], ["Zr", 0.6712, 0.4096, 0.8139], ["Zr", 0.6249, 0.6775, 0.9369], ["N", 0.8353, 0.1859, 0.6561], ["O", 0.7984, 0.665, 0.8454], ["O", 0.5834, 0.975, 0.7761], ["O", 0.0001, 0.5003, 0.9622], ["O", 0.2759, 0.2902, 0.8507], ["O", 0.9454, 0.2619, 0.8482], ["O", 0.0159, 0.078, 0.7114], ["O", 0.3383, 0.7371, 0.6535], ["O", 0.332, 0.1606, 0.652], ["O", 0.2572, 0.731, 0.8932], ["Si", 0.6784, 0.1834, 0.6679], ["O", 0.6528, 0.2544, 0.7668], ["Zr", 0.2609, 0.5683, 0.9221], ["Zr", 0.2778, 0.9478, 0.8812], ["Zr", 0.4934, 0.8346, 0.8747], ["O", 0.1114, 0.9629, 0.8092], ["O", 0.3258, 0.5189, 0.799], ["O", 0.8679, 0.1564, 0.757], ["O", 0.0268, 0.0093, 0.9618], ["Si", 0.9971, 0.3361, 0.6709], ["N", 0.3798, 0.6128, 0.7084], ["Zr", 0.1076, 0.2975, 0.8735], ["O", 0.4651, 0.364, 0.8006], ["O", 0.3026, 0.691, 0.7618], ["O", 0.1615, 0.3246, 0.9634]]}, "structure_after_r2scan": {"lattice_angstrom": [[9.228, 5.328, 0.0], [-9.228, 5.328, 0.0], [0.0, 0.0, 44.376]], "sites_fractional": [["Si", 0.0032, 0.4973, 0.618], ["Si", 0.1576, 0.8261, 0.6168], ["Si", 0.0009, 0.0004, 0.6168], ["Si", 0.1633, 0.3304, 0.6167], ["Si", 0.3334, 0.6775, 0.6189], ["Si", 0.3346, 0.165, 0.6161], ["Si", 0.4942, 0.4998, 0.6211], ["Si", 0.6693, 0.8346, 0.6184], ["Si", 0.5046, 0.0032, 0.6159], ["Si", 0.6672, 0.3344, 0.6171], ["Si", 0.8306, 0.6686, 0.6179], ["Si", 0.8348, 0.1669, 0.6163], ["C", 0.1645, 0.665, 0.6028], ["C", 0.3319, 0.9953, 0.6038], ["C", 0.168, 0.1669, 0.6029], ["C", 0.3309, 0.5032, 0.606], ["C", 0.5042, 0.8364, 0.6036], ["C", 0.5005, 0.3365, 0.6044], ["C", 0.6619, 0.6638, 0.6048], ["C", 0.8345, 0.0004, 0.6032], ["C", 0.6682, 0.1688, 0.6022], ["C", 0.835, 0.5019, 0.6046], ["C", 0.9965, 0.8331, 0.6027], ["C", 1.0, 0.3321, 0.6022], ["Si", 0.1661, 0.6659, 0.5608], ["Si", 0.3328, 0.9983, 0.5608], ["Si", 0.1666, 0.1666, 0.5605], ["Si", 0.333, 0.501, 0.5619], ["Si", 0.5009, 0.8337, 0.561], ["Si", 0.5005, 0.3349, 0.5613], ["Si", 0.6652, 0.6656, 0.5616], ["Si", 0.8335, 0.9999, 0.5608], ["Si", 0.6671, 0.1669, 0.5602], ["Si", 0.8339, 0.5007, 0.5613], ["Si", 0.9991, 0.8331, 0.5606], ["Si", 0.0001, 0.3333, 0.5603], ["C", 0.1667, 0.5, 0.5467], ["C", 0.3333, 0.8333, 0.5467], ["C", 0.1667, 1.0, 0.5467], ["C", 0.3333, 0.3333, 0.5467], ["C", 0.5, 0.6667, 0.5467], ["C", 0.5, 0.1667, 0.5467], ["C", 0.6667, 0.5, 0.5467], ["C", 0.8333, 0.8333, 0.5467], ["C", 0.6667, 1.0, 0.5467], ["C", 0.8333, 0.3333, 0.5467], ["C", 0.0, 0.6667, 0.5467], ["C", 0.0, 0.1667, 0.5467], ["Si", 0.1667, 0.5, 0.5041], ["Si", 0.3333, 0.8333, 0.5041], ["Si", 0.1667, 1.0, 0.5041], ["Si", 0.3333, 0.3333, 0.5041], ["Si", 0.5, 0.6667, 0.5041], ["Si", 0.5, 0.1667, 0.5041], ["Si", 0.6667, 0.5, 0.5041], ["Si", 0.8333, 0.8333, 0.5041], ["Si", 0.6667, 1.0, 0.5041], ["Si", 0.8333, 0.3333, 0.5041], ["Si", 0.0, 0.6667, 0.5041], ["Si", 0.0, 0.1667, 0.5041], ["C", 0.1667, 0.6667, 0.4899], ["C", 0.3333, 0.0, 0.4899], ["C", 0.1667, 0.1667, 0.4899], ["C", 0.3333, 0.5, 0.4899], ["C", 0.5, 0.8333, 0.4899], ["C", 0.5, 0.3333, 0.4899], ["C", 0.6667, 0.6667, 0.4899], ["C", 0.8333, 0.0, 0.4899], ["C", 0.6667, 0.1667, 0.4899], ["C", 0.8333, 0.5, 0.4899], ["C", 0.0, 0.8333, 0.4899], ["C", 0.0, 0.3333, 0.4899], ["Si", 0.1667, 0.6667, 0.4473], ["Si", 0.3333, 0.0, 0.4473], ["Si", 0.1667, 0.1667, 0.4473], ["Si", 0.3333, 0.5, 0.4473], ["Si", 0.5, 0.8333, 0.4473], ["Si", 0.5, 0.3333, 0.4473], ["Si", 0.6667, 0.6667, 0.4473], ["Si", 0.8333, 0.0, 0.4473], ["Si", 0.6667, 0.1667, 0.4473], ["Si", 0.8333, 0.5, 0.4473], ["Si", 0.0, 0.8333, 0.4473], ["Si", 0.0, 0.3333, 0.4473], ["C", 1.0, 0.5, 0.4333], ["C", 0.1667, 0.8333, 0.4333], ["C", 0.0, 0.0, 0.4333], ["C", 0.1667, 0.3333, 0.4333], ["C", 0.3333, 0.6667, 0.4333], ["C", 0.3333, 0.1667, 0.4333], ["C", 0.5, 0.5, 0.4333], ["C", 0.6667, 0.8333, 0.4333], ["C", 0.5, 1.0, 0.4333], ["C", 0.6667, 0.3333, 0.4333], ["C", 0.8333, 0.6667, 0.4333], ["C", 0.8333, 0.1667, 0.4333], ["Si", 1.0, 0.5, 0.3906], ["Si", 0.1667, 0.8333, 0.3906], ["Si", 0.0, 0.0, 0.3906], ["Si", 0.1667, 0.3333, 0.3906], ["Si", 0.3333, 0.6667, 0.3906], ["Si", 0.3333, 0.1667, 0.3906], ["Si", 0.5, 0.5, 0.3906], ["Si", 0.6667, 0.8333, 0.3906], ["Si", 0.5, 1.0, 0.3906], ["Si", 0.6667, 0.3333, 0.3906], ["Si", 0.8333, 0.6667, 0.3906], ["Si", 0.8333, 0.1667, 0.3906], ["C", 0.1667, 0.6667, 0.3764], ["C", 0.3333, 0.0, 0.3764], ["C", 0.1667, 0.1667, 0.3764], ["C", 0.3333, 0.5, 0.3764], ["C", 0.5, 0.8333, 0.3764], ["C", 0.5, 0.3333, 0.3764], ["C", 0.6667, 0.6667, 0.3764], ["C", 0.8333, 0.0, 0.3764], ["C", 0.6667, 0.1667, 0.3764], ["C", 0.8333, 0.5, 0.3764], ["C", 0.0, 0.8333, 0.3764], ["C", 0.0, 0.3333, 0.3764], ["H", 0.1667, 0.6667, 0.3523], ["H", 0.3333, 0.0, 0.3523], ["H", 0.1667, 0.1667, 0.3523], ["H", 0.3333, 0.5, 0.3523], ["H", 0.5, 0.8333, 0.3523], ["H", 0.5, 0.3333, 0.3523], ["H", 0.6667, 0.6667, 0.3523], ["H", 0.8333, 0.0, 0.3523], ["H", 0.6667, 0.1667, 0.3523], ["H", 0.8333, 0.5, 0.3523], ["H", 0.0, 0.8333, 0.3523], ["H", 0.0, 0.3333, 0.3523], ["Si", 0.0019, 0.502, 0.0004], ["Si", 0.1632, 0.8289, 0.0002], ["Si", 0.0033, 0.9988, 0.9994], ["Si", 0.167, 0.3328, 0.9996], ["Si", 0.3308, 0.6637, 0.0002], ["Si", 0.337, 0.1663, 0.9999], ["Si", 0.4973, 0.4998, 0.0013], ["Si", 0.6658, 0.8339, 0.0003], ["Si", 0.4998, 0.0002, 0.9992], ["Si", 0.6698, 0.3314, 0.9993], ["Si", 0.8292, 0.6667, 0.0012], ["Si", 0.8345, 0.1663, 0.9995], ["C", 0.1668, 0.6661, 0.0147], ["C", 0.3318, 0.9979, 0.0135], ["C", 0.1693, 0.1668, 0.0135], ["C", 0.331, 0.4981, 0.0148], ["C", 0.498, 0.8331, 0.0135], ["C", 0.5028, 0.333, 0.0134], ["C", 0.6644, 0.6663, 0.0152], ["C", 0.8361, 0.0007, 0.0132], ["C", 0.6675, 0.1652, 0.014], ["C", 0.8332, 0.5001, 0.0136], ["C", 0.9985, 0.832, 0.0145], ["C", 0.0007, 0.3336, 0.0138], ["Si", 0.1666, 0.6665, 0.0568], ["Si", 0.3328, 0.9994, 0.0563], ["Si", 0.1672, 0.1667, 0.0564], ["Si", 0.3325, 0.4995, 0.0569], ["Si", 0.4993, 0.8333, 0.0563], ["Si", 0.5007, 0.3331, 0.0564], ["Si", 0.6662, 0.6667, 0.0571], ["Si", 0.8341, 0.0003, 0.0562], ["Si", 0.6668, 0.1663, 0.0565], ["Si", 0.833, 0.4997, 0.0565], ["Si", 0.9996, 0.8333, 0.0568], ["Si", 0.0003, 0.3334, 0.0564], ["C", 0.1667, 0.5, 0.0708], ["C", 0.3333, 0.8333, 0.0708], ["C", 0.1667, 1.0, 0.0708], ["C", 0.3333, 0.3333, 0.0708], ["C", 0.5, 0.6667, 0.0708], ["C", 0.5, 0.1667, 0.0708], ["C", 0.6667, 0.5, 0.0708], ["C", 0.8333, 0.8333, 0.0708], ["C", 0.6667, 1.0, 0.0708], ["C", 0.8333, 0.3333, 0.0708], ["C", 0.0, 0.6667, 0.0708], ["C", 0.0, 0.1667, 0.0708], ["Si", 0.1667, 0.5, 0.1135], ["Si", 0.3333, 0.8333, 0.1135], ["Si", 0.1667, 1.0, 0.1135], ["Si", 0.3333, 0.3333, 0.1135], ["Si", 0.5, 0.6667, 0.1135], ["Si", 0.5, 0.1667, 0.1135], ["Si", 0.6667, 0.5, 0.1135], ["Si", 0.8333, 0.8333, 0.1135], ["Si", 0.6667, 1.0, 0.1135], ["Si", 0.8333, 0.3333, 0.1135], ["Si", 0.0, 0.6667, 0.1135], ["Si", 0.0, 0.1667, 0.1135], ["C", 0.1667, 0.6667, 0.1277], ["C", 0.3333, 0.0, 0.1277], ["C", 0.1667, 0.1667, 0.1277], ["C", 0.3333, 0.5, 0.1277], ["C", 0.5, 0.8333, 0.1277], ["C", 0.5, 0.3333, 0.1277], ["C", 0.6667, 0.6667, 0.1277], ["C", 0.8333, 0.0, 0.1277], ["C", 0.6667, 0.1667, 0.1277], ["C", 0.8333, 0.5, 0.1277], ["C", 0.0, 0.8333, 0.1277], ["C", 0.0, 0.3333, 0.1277], ["Si", 0.1667, 0.6667, 0.1702], ["Si", 0.3333, 0.0, 0.1702], ["Si", 0.1667, 0.1667, 0.1702], ["Si", 0.3333, 0.5, 0.1702], ["Si", 0.5, 0.8333, 0.1702], ["Si", 0.5, 0.3333, 0.1702], ["Si", 0.6667, 0.6667, 0.1702], ["Si", 0.8333, 0.0, 0.1702], ["Si", 0.6667, 0.1667, 0.1702], ["Si", 0.8333, 0.5, 0.1702], ["Si", 0.0, 0.8333, 0.1702], ["Si", 0.0, 0.3333, 0.1702], ["C", 1.0, 0.5, 0.1843], ["C", 0.1667, 0.8333, 0.1843], ["C", 0.0, 0.0, 0.1843], ["C", 0.1667, 0.3333, 0.1843], ["C", 0.3333, 0.6667, 0.1843], ["C", 0.3333, 0.1667, 0.1843], ["C", 0.5, 0.5, 0.1843], ["C", 0.6667, 0.8333, 0.1843], ["C", 0.5, 1.0, 0.1843], ["C", 0.6667, 0.3333, 0.1843], ["C", 0.8333, 0.6667, 0.1843], ["C", 0.8333, 0.1667, 0.1843], ["Si", 1.0, 0.5, 0.227], ["Si", 0.1667, 0.8333, 0.227], ["Si", 0.0, 0.0, 0.227], ["Si", 0.1667, 0.3333, 0.227], ["Si", 0.3333, 0.6667, 0.227], ["Si", 0.3333, 0.1667, 0.227], ["Si", 0.5, 0.5, 0.227], ["Si", 0.6667, 0.8333, 0.227], ["Si", 0.5, 1.0, 0.227], ["Si", 0.6667, 0.3333, 0.227], ["Si", 0.8333, 0.6667, 0.227], ["Si", 0.8333, 0.1667, 0.227], ["C", 0.1667, 0.6667, 0.2412], ["C", 0.3333, 0.0, 0.2412], ["C", 0.1667, 0.1667, 0.2412], ["C", 0.3333, 0.5, 0.2412], ["C", 0.5, 0.8333, 0.2412], ["C", 0.5, 0.3333, 0.2412], ["C", 0.6667, 0.6667, 0.2412], ["C", 0.8333, 0.0, 0.2412], ["C", 0.6667, 0.1667, 0.2412], ["C", 0.8333, 0.5, 0.2412], ["C", 0.0, 0.8333, 0.2412], ["C", 0.0, 0.3333, 0.2412], ["H", 0.1667, 0.6667, 0.2653], ["H", 0.3333, 0.0, 0.2653], ["H", 0.1667, 0.1667, 0.2653], ["H", 0.3333, 0.5, 0.2653], ["H", 0.5, 0.8333, 0.2653], ["H", 0.5, 0.3333, 0.2653], ["H", 0.6667, 0.6667, 0.2653], ["H", 0.8333, 0.0, 0.2653], ["H", 0.6667, 0.1667, 0.2653], ["H", 0.8333, 0.5, 0.2653], ["H", 0.0, 0.8333, 0.2653], ["H", 0.0, 0.3333, 0.2653], ["O", 0.6122, 0.7102, 0.768], ["Zr", 0.7469, 0.186, 0.8613], ["O", 0.8229, 0.8234, 0.9142], ["O", 0.6813, 0.1828, 0.7037], ["Zr", 0.9899, 0.7777, 0.9343], ["O", 0.2586, 0.349, 0.91], ["O", 0.4912, 0.5064, 0.9648], ["Zr", 0.232, 0.8253, 0.8096], ["O", 0.6868, 0.8419, 0.6548], ["O", 0.834, 0.6779, 0.6552], ["O", 0.7202, 0.972, 0.8824], ["O", 0.7569, 0.5229, 0.7772], ["Si", 0.2119, 0.5408, 0.7879], ["O", 0.1424, 0.8103, 0.9637], ["Zr", 0.767, 0.9287, 0.7765], ["N", 0.6407, 0.1759, 0.8228], ["O", 0.0951, 0.4175, 0.7632], ["Zr", 0.2704, 0.1524, 0.7991], ["O", 0.3422, 0.0748, 0.8492], ["N", 0.0084, 0.4803, 0.6572], ["O", 0.3917, 0.0301, 0.7893], ["O", 0.841, 0.1789, 0.9623], ["Zr", 0.0846, 0.2124, 0.7486], ["Zr", 0.1857, 0.1626, 0.9351], ["O", 0.2362, 0.4852, 0.8581], ["O", 0.9569, 0.9447, 0.8654], ["O", 0.9514, 0.6237, 0.9026], ["Zr", 0.8181, 0.2849, 0.7364], ["N", 0.026, 0.3229, 0.7085], ["O", 0.8596, 0.4161, 0.8518], ["O", 0.9019, 0.8454, 0.7649], ["Zr", 0.7475, 0.49, 0.8827], ["N", 0.1404, 0.5987, 0.8141], ["O", 0.6424, 0.51, 0.9151], ["O", 0.1526, 0.7143, 0.7058], ["Zr", 0.8339, 0.8716, 0.6864], ["O", 0.4647, 0.6602, 0.9112], ["O", 0.3858, 0.8493, 0.8444], ["O", 0.1077, 0.7722, 0.8512], ["O", 0.7086, 0.8597, 0.7202], ["Si", 0.5667, 0.0896, 0.7895], ["O", 0.1394, 0.7856, 0.7669], ["N", 0.5514, 0.3816, 0.856], ["O", 0.3795, 0.1867, 0.9019], ["O", 0.8009, 0.9079, 0.8174], ["O", 0.2098, 0.1064, 0.7539], ["Zr", 0.5234, 0.1599, 0.9316], ["Si", 0.8649, 0.9617, 0.8926], ["O", 0.2342, 0.9882, 0.7016], ["Zr", 0.3296, 0.8749, 0.6816], ["O", 0.6801, 0.3211, 0.9618], ["Zr", 0.7374, 0.6417, 0.7472], ["Zr", 0.9202, 0.8225, 0.83], ["O", 0.5933, 0.5425, 0.7129], ["O", 0.1321, 0.3038, 0.6541], ["O", 0.4766, 0.4945, 0.6582], ["O", 0.0469, 0.4121, 0.903], ["Zr", 0.0854, 0.5678, 0.86], ["O", 0.906, 0.7488, 0.7116], ["Zr", 0.4933, 0.7626, 0.7363], ["Si", 0.4409, 0.4883, 0.695], ["N", 0.7129, 0.2772, 0.9026], ["Zr", 0.4196, 0.4883, 0.8362], ["O", 0.1331, 0.8046, 0.6534], ["Zr", 0.1928, 0.1364, 0.6836], ["Si", 0.4002, 0.2301, 0.866], ["O", 0.3484, 0.1713, 0.9619], ["Zr", 0.0957, 0.8948, 0.7399], ["Zr", 0.8757, 0.3393, 0.9358], ["O", 0.9017, 0.487, 0.7189], ["O", 0.8196, 0.673, 0.9641], ["O", 0.67, 0.3161, 0.6542], ["O", 0.1461, 0.9541, 0.9116], ["O", 0.4721, 0.9874, 0.8993], ["O", 0.1215, 0.2096, 0.7924], ["O", 0.3134, 0.6466, 0.9637], ["O", 0.5393, 0.6844, 0.8503], ["O", 0.0055, 0.002, 0.6541], ["Zr", 0.9613, 0.6226, 0.6818], ["O", 0.529, 0.0311, 0.6543], ["O", 0.9911, 0.1163, 0.9075], ["Zr", 0.1633, 0.5422, 0.7228], ["O", 0.6623, 0.8291, 0.9642], ["O", 0.5012, 0.0169, 0.9626], ["O", 0.4515, 0.8998, 0.7155], ["O", 0.3208, 0.3208, 0.7047], ["Zr", 0.6746, 0.3936, 0.8142], ["Zr", 0.6265, 0.6626, 0.9375], ["N", 0.8345, 0.1814, 0.6557], ["O", 0.7904, 0.611, 0.8387], ["O", 0.5845, 0.9529, 0.7772], ["O", 0.9998, 0.5023, 0.9631], ["O", 0.2712, 0.2592, 0.8509], ["O", 0.9362, 0.2125, 0.8502], ["O", 0.0112, 0.0425, 0.7123], ["O", 0.3409, 0.7266, 0.6538], ["O", 0.3324, 0.1563, 0.6522], ["O", 0.2531, 0.7026, 0.8938], ["Si", 0.6795, 0.1781, 0.668], ["O", 0.6594, 0.2308, 0.7669], ["Zr", 0.2561, 0.5333, 0.9265], ["Zr", 0.2714, 0.9157, 0.882], ["Zr", 0.4881, 0.8039, 0.8767], ["O", 0.1178, 0.9409, 0.8101], ["O", 0.33, 0.4986, 0.7984], ["O", 0.8722, 0.134, 0.7561], ["O", 0.027, 0.0005, 0.9625], ["Si", 0.9989, 0.3223, 0.6707], ["N", 0.3643, 0.5867, 0.7081], ["Zr", 0.11, 0.2786, 0.8737], ["O", 0.466, 0.3401, 0.8013], ["O", 0.2997, 0.6668, 0.7614], ["O", 0.1683, 0.3266, 0.9622]]}, "definitions": "The barrier for holes is the channel's valence edge less the insulator's, and that for electrons is the insulator's conduction edge less the channel's. By our own rule, the glass's valence edge passes over one filled level for every 20 anions, which in oxides usually puts it 0.2 to 0.7 eV under the highest, and with nitrogen can put it further. Its conduction edge passes over up to as many empty levels that are spread over fewer than ten atoms.", "run_times": ["r²SCAN and HSE06 on the channel's crystal (8 atoms): 8 s on 16 vCPUs (Intel Xeon).", "melt, quench and vibrations of the glass with PET-MAD, 6 runs (102 atoms): 1,343 to 1,429 s each on 4 vCPUs (AMD EPYC).", "r²SCAN relaxation of the glass in the DFT code, 6 runs (102 atoms): 193 to 798 s each on 16 vCPUs (AMD EPYC, Intel Xeon).", "levels of the glass in the DFT code, once with HSE06 and twice with dielectric-dependent PBE0, 6 runs (102 atoms): 221 to 523 s each on 16 vCPUs (AMD EPYC, Intel Xeon).", "melt and quench of the insulator on the channel with PET-MAD, 10 runs (281 atoms): 931 to 1,054 s each on 16 vCPUs (AMD EPYC, Intel Xeon).", "r²SCAN relaxation of the stack in the DFT code, 10 runs (377 atoms): 190 to 599 s each on 16 vCPUs (Intel Xeon)."]}